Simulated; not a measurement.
{"formula": "YTi6Sn4", "space_group": "R-3m", "property": "electric field gradients and quadrupole couplings", "method": {"name": "r²SCAN", "program": "dft", "known_error": "In our tests on 74 crystals, none a known magnet or with a U, 83 quadrupole couplings lay typically 10% from the measured ones, but small ones can be far off, and in four salts with nearly degenerate d orbitals Fe's Mössbauer splittings were mostly 1.6 to 3 times too large."}, "notes": ["The gradients are for atoms at rest. Vzz is the tensor's principal value of largest size. A coupling is the size of eQVzz/h, for the isotope's tabulated quadrupole moment Q (Stone, IAEA, INDC(NDS)-0833, 2021). A site's number counts its element's sites in the structure's order.", "Spin–orbit coupling is left out, which can move the gradients at and beside Sn. In our tests it moved some heavy elements' by next to nothing, and Bi's in Bi₂Se₃ by over half.", "The gradients are those of the magnetic state, whose order, uneven filling of the orbitals or slight distortion can give a site a gradient or an asymmetry that the structure's symmetry forbids. Where it makes a site's atoms differ, the largest is given. An NQR line leaves out the hyperfine field of that order, which would split it.", "The remaining notes are on the crystal's structure and ground state.", "r²SCAN can give a metal moments that are too large, or that the real one lacks, and can choose the wrong order."], "caution": "Some of these results are doubtful; see the notes after them.", "structure": {"cell": {"a": 5.808, "c": 22.867}, "sites": [["Y", "3a", 0, 0, 0], ["Ti", "18h", 0.161, 0.839, 0.4379], ["Sn", "6c", 0, 0, 0.1288], ["Sn", "6c", 0, 0, 0.332]], "relaxed_in": "r²SCAN", "starting_structure": "a calculated one from the Open Quantum Materials Database"}, "values": {"sites": {"Y": {"Vzz_1e21_V_per_m2": -4.07, "asymmetry": 0.0}, "Ti": {"Vzz_1e21_V_per_m2": -3.29, "asymmetry": 0.06, "Vzz_axis": "at right angles to c", "isotope": "49Ti", "quadrupole_coupling_size_MHz": 19.7, "highest_NQR_line_MHz": 4.21}, "Sn1": {"Vzz_1e21_V_per_m2": -3.59, "asymmetry": 0.0}, "Sn2": {"Vzz_1e21_V_per_m2": -17.6, "asymmetry": 0.0}}}, "ground_state": {"method": "r²SCAN", "program": "dft", "energy_above_hull_meV_per_atom": 0, "magnetic_order": "ferromagnetic"}, "notes_on_the_results": {"notes": ["Among the atoms of Ti, Vzz lies along 3 different directions.", "At Y, Sn1 and Sn2, a coarser mesh of k-points may change the gradient by up to a quarter, or by 0.04 × 10²¹ V/m² where it is small."]}, "run_times": {"this_property": ["r²SCAN single point with electric field gradients, 2 runs (11 atoms, spin-polarised): 29 s (500 k-points) and 47 s (1,323 k-points) on 16 vCPUs (AMD EPYC)."]}}